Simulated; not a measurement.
{"formula": "Rb2TlVCl6", "space_group": "P2_1/m", "property": "altermagnetism and spin splitting", "method": {"name": "r²SCAN+U+rVV10 (U = 1 eV on V)", "program": "dft", "known_error": "Its classing of a given order agreed with a second analysis for all 137 antiferromagnets in our tests, so it is as sure as the calculated order and structure."}, "notes": ["These values belong to the calculated collinear order, which may well not be the real one, and another order would have others.", "In the calculated order, spins are opposed in all of the V–V pairs at 6.95 Å and in none at 7.13 Å. The real crystal's pattern can be another.", "The values leave out spin–orbit coupling.", "The remaining notes are on the crystal's structure and ground state.", "In our tests on five chlorides and bromides, the gap in r²SCAN with a U was up to 1.5 eV too narrow.", "r²SCAN+U+rVV10 can choose the wrong magnetic order, or give one to a crystal that really has none.", "With a U, an order of the d orbitals can distort a crystal far more than it really does."], "caution": "The crystal's structure or ground state is in some doubt; see the notes after the results.", "values": {"is_altermagnet": false, "largest_spin_moment_within_a_sphere_μB": 1.75}, "structure": {"cell": {"a": 7.9, "b": 7.128, "c": 10.653, "beta": 100.58}, "sites": [["Rb", "2e", 0.1841, 0.25, 0.053], ["Rb", "2e", 0.2333, 0.25, 0.5138], ["Tl", "2e", 0.6801, 0.25, 0.2208], ["V", "2e", 0.7913, 0.25, 0.7223], ["Cl", "2e", 0.7678, 0.25, 0.943], ["Cl", "2e", 0.8161, 0.25, 0.5012], ["Cl", "4f", 0.0155, 0.0164, 0.7641], ["Cl", "4f", 0.4207, 0.5104, 0.3177]], "relaxed_in": "r²SCAN+U+rVV10 (U = 1 eV on V)", "starting_structure": "a calculated one from the Alexandria database"}, "ground_state": {"method": "r²SCAN+U+rVV10", "program": "dft", "energy_above_hull_meV_per_atom": 32, "magnetic_order": "antiferromagnetic", "kind_of_order_is_decided_in_this_method": false}, "notes_on_the_results": {"notes": ["It isn't an altermagnet, since an inversion takes one spin's atoms to the other's, which makes the two spins' bands the same at every k-point. None of the orders that were searched is one.", "The remaining notes are on the crystal's structure and ground state.", "The crystal's relaxation moved far from the starting structure.", "The crystal's relaxation began in space group Pmmn with 20 atoms in the primitive cell, and didn't keep that symmetry.", "The magnetic order is undecided, since the lowest states are too close to rank with confidence.", "The gap depends on the order: in r²SCAN+U+rVV10 and on the same k-points, another state, with a net moment of 2.0 μB per formula unit, has a gap that is 0.07 eV narrower."]}}